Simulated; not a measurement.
{"formula": "C16H12HgN6O4", "space_group": "P-1", "property": "relaxed structure and formation energy", "method": {"name": "r²SCAN+rVV10", "program": "dft", "known_error": "On molecular and organic crystals with hydrogen in our tests, none with a Hubbard U, it put 14 formation energies 0.1 eV per atom below their measured enthalpies, and made volumes 5% too small, on average. Its competing phases and elements may have used any of our builds. Put on one zero, their energies agreed within 0.13 meV per atom in nine of ten, but about one magnetic run in fifty ended in another state."}, "notes": ["The values with spin–orbit coupling rest on a further run, with no atom moved. All the others leave it out.", "The hull is built from a list of measured and predicted phases of these elements, in the same method. Most of those were relaxed by a learned potential and then loosely by DFT, which in a few left the potential's cell as it was.", "The formation energy leaves out zero-point energy, which matters with so much hydrogen.", "The cohesive energy is relative to free atoms, and not to free molecules.", "An organic compound can lie far above the hull and still keep, since its bonds change only over high barriers.", "The groups are judged by their atoms' distances, and leave out bonds to metals.", "A label such as C1 counts that element's sites, in the structure's order.", "Our list of phases has no other structure of this formula, so none was compared.", "In a crystal of molecules, the gap in r²SCAN+rVV10 was typically 35 to 45% narrower than by G₀W₀ in our tests."], "caution": "Some of these results are doubtful; see the notes after them.", "values": {"formation_energy_eV_per_atom": -0.012, "energy_above_hull_meV_per_atom": 403, "cohesive_energy_eV_per_atom": 4.94, "band_gap_eV": 2.41, "gap_is_direct": false, "least_direct_gap_eV": 2.47, "density_g_per_cm3": 2.27, "volume_Å3_per_atom": 10.39, "magnetic_order": "none", "formation_energy_with_spin_orbit_eV_per_atom": -0.011, "band_gap_with_spin_orbit_eV": 2.41, "least_direct_gap_with_spin_orbit_eV": 2.47, "covalent_groups_of_non_metals_per_formula_unit": {"C8H6N2": 2, "NO2": 2}, "dimensions_of_bonding": 0, "is_polar": false, "nearest_neighbours_Å": {"C–H": 1.08, "O–N": 1.24, "C–N": 1.31, "Hg–N": 2.38}, "neighbours": {"Hg": "2 N at 2.38 Å and 4 O at 2.42 to 2.54 Å [2 more N at 2.89 to 2.91 Å]", "C1, C3, C6 and C8": "1 H at 1.08 to 1.09 Å, 1 N at 1.31 Å and 1 C at 1.41 Å (N–C–C 121 to 123°)", "C2, C4, C5, C7, C9, C10, C14 and C15": "1 H at 1.08 to 1.09 Å and 2 C at 1.37 to 1.41 Å (C–C–C 119 to 121°)", "C11, C12, C13 and C16": "1 N at 1.36 Å and 2 C at 1.40 to 1.43 Å", "O1, O2, O3 and O4": "1 N at 1.24 to 1.25 Å and 1 Hg at 2.42 to 2.54 Å (N–O–Hg 94 to 100°)", "N1 and N2": "2 O at 1.24 to 1.25 Å (116° apart)", "N3 and N4": "2 C at 1.31 to 1.36 Å (118° apart) and 1 Hg at 2.38 Å", "N5 and N6": "2 C at 1.31 to 1.36 Å (117° apart)", "H1, H2, H3, H4, H5, H6, H7, H8, H9, H10, H11 and H12": "1 C at 1.08 to 1.09 Å"}, "lowest_mixture_of_other_formulas": [{"formula": "NH4CH2O2N", "space_group": "Ibam", "share_of_atoms": 0.564, "formation_energy_eV_per_atom": -0.731, "structure_is_from": "the Materials Project"}, {"formula": "C", "share_of_atoms": 0.359}, {"formula": "N2", "space_group": "P4_2/mnm", "share_of_atoms": 0.051, "formation_energy_eV_per_atom": -0.047, "structure_is_from": "the Materials Project"}, {"formula": "Hg", "share_of_atoms": 0.026}], "energy_above_that_mixture_meV_per_atom": 403}, "structure": {"cell": {"a": 7.769, "b": 9.165, "c": 12.105, "alpha": 81.32, "beta": 82.34, "gamma": 72.79}, "sites": [["Hg", "2i", 0.1211, 0.3393, 0.2595], ["C", "2i", 0.2251, 0.1489, 0.4993], ["C", "2i", 0.2223, 1.0039, 0.9853], ["C", "2i", 0.2618, 0.4598, 0.0098], ["C", "2i", 0.2552, 0.6426, 0.5303], ["C", "2i", 0.2674, 0.8743, 0.061], ["C", "2i", 0.3169, 0.0868, 0.5965], ["C", "2i", 0.3333, 0.0199, 0.8848], ["C", "2i", 0.3711, 0.4723, 0.9082], ["C", "2i", 0.3142, 0.747, 0.4525], ["C", "2i", 0.3509, 0.5736, 0.6247], ["C", "2i", 0.4338, 0.2827, 0.4361], ["C", "2i", 0.4278, 0.7569, 0.0391], ["C", "2i", 0.4621, 0.2274, 0.0642], ["C", "2i", 0.4875, 0.9057, 0.8593], ["C", "2i", 0.5031, 0.6108, 0.6423], ["C", "2i", 0.4725, 0.7847, 0.4666], ["O", "2i", 0.044, 0.3891, 0.8183], ["O", "2i", 0.0635, 0.7664, 0.8339], ["O", "2i", 0.0245, 0.574, 0.3486], ["O", "2i", 0.0334, 0.0943, 0.3129], ["N", "2i", 0.044, 0.3329, 0.731], ["N", "2i", 0.0552, 0.8874, 0.7689], ["N", "2i", 0.2828, 0.2438, 0.4211], ["N", "2i", 0.3075, 0.3408, 0.0864], ["N", "2i", 0.4657, 0.1168, 0.613], ["N", "2i", 0.5237, 0.3683, 0.8839], ["H", "2i", 0.1056, 0.1178, 0.4867], ["H", "2i", 0.101, 0.0959, 1.0026], ["H", "2i", 0.1391, 0.5501, 0.0279], ["H", "2i", 0.1374, 0.6092, 0.5173], ["H", "2i", 0.1845, 0.8598, 0.1391], ["H", "2i", 0.2634, 0.0109, 0.6604], ["H", "2i", 0.2957, 0.124, 0.8271], ["H", "2i", 0.329, 0.5737, 0.8485], ["H", "2i", 0.2447, 0.7998, 0.3783], ["H", "2i", 0.3054, 0.4879, 0.6833], ["H", "2i", 0.4208, 0.4458, 0.2865], ["H", "2i", 0.4274, 0.0804, 0.2181]], "relaxed_in": "r²SCAN+rVV10", "before_relaxation": {"source": "a measured one from the Crystallography Open Database", "space_group": "P-1", "cell": {"a": 8.441, "b": 8.833, "c": 12.787, "alpha": 80.63, "beta": 83.31, "gamma": 73.97}, "sites": [["Hg", "2i", 0.1499, 0.3298, 0.2572], ["C", "2i", 0.2247, 0.1528, 0.4916], ["C", "2i", 0.2359, 0.989, 0.9778], ["C", "2i", 0.2564, 0.456, 0.0178], ["C", "2i", 0.2786, 0.6519, 0.531], ["C", "2i", 0.2982, 0.8633, 0.0529], ["C", "2i", 0.2987, 0.0968, 0.5918], ["C", "2i", 0.3244, 0.0109, 0.8795], ["C", "2i", 0.3428, 0.4749, 0.9194], ["C", "2i", 0.349, 0.7444, 0.4527], ["C", "2i", 0.3508, 0.5914, 0.6273], ["C", "2i", 0.4314, 0.2776, 0.4324], ["C", "2i", 0.4502, 0.7512, 0.0307], ["C", "2i", 0.4614, 0.2265, 0.0711], ["C", "2i", 0.4688, 0.9104, 0.8556], ["C", "2i", 0.4927, 0.6278, 0.6491], ["C", "2i", 0.4963, 0.7819, 0.4699], ["O", "2i", 0.017, 0.4024, 0.8048], ["O", "2i", 0.0304, 0.7756, 0.832], ["O", "2i", 0.036, 0.569, 0.3421], ["O", "2i", 0.0499, 0.0917, 0.3082], ["N", "2i", 0.03, 0.3376, 0.7242], ["N", "2i", 0.0327, 0.8962, 0.7652], ["N", "2i", 0.2887, 0.2398, 0.4151], ["N", "2i", 0.3142, 0.3368, 0.0932], ["N", "2i", 0.4342, 0.1256, 0.6103], ["N", "2i", 0.4891, 0.3749, 0.8927], ["H", "2i", 0.129, 0.1261, 0.4813], ["H", "2i", 0.1345, 0.06, 0.9923], ["H", "2i", 0.1556, 0.5285, 0.0314], ["H", "2i", 0.1812, 0.6291, 0.5198], ["H", "2i", 0.2404, 0.8515, 0.1189], ["H", "2i", 0.247, 0.0379, 0.6449], ["H", "2i", 0.2814, 0.0976, 0.8297], ["H", "2i", 0.2976, 0.5606, 0.8696], ["H", "2i", 0.3004, 0.7822, 0.3886], ["H", "2i", 0.3031, 0.5255, 0.6778], ["H", "2i", 0.4631, 0.4082, 0.2853], ["H", "2i", 0.4744, 0.0706, 0.2099]]}}, "measured": ["Measured at 298 K: a = 8.441 Å, b = 8.833 Å, c = 12.787 Å, α = 80.63°, β = 83.31° and γ = 73.97° (Hou et al., RSC Adv., 2015; COD 7222132). The relaxed volume is 10.1% smaller. In the measured cell, the relaxed fractional coordinates put every atom but H within 0.30 Å of its measured place, and every H within 0.51 Å. A measured place of H is often rough, above all where it was found with X-rays, which hardly see H and put it too near the atom that it is bonded to. One N atom's 2 nearest O in the measured crystal lie at a mean of 1.20 Å, and in the relaxed one the same atoms lie at a mean of 1.25 Å. Either the calculation or the measurement may be at fault, since published coordinates are often much less sure than the cell."], "notes_on_the_results": {"notes": ["DFT reaches this structure both by itself and after a learned potential has taken the relaxation's first steps. No distortion of lower symmetry was looked for, except any that an order of spins or orbitals brings, so the crystal may be unstable against one.", "Its volume ends 10% smaller and its cell's a ends 8% shorter than in the measured structure from which it began. The calculation leaves out thermal and zero-point expansion.", "The strongest bonds, judged by their lengths, form separate HgC₁₆O₄N₆H₁₂ groups, and the shortest contact between those is O–H at 2.29 Å. Between atoms other than H it is C–N at 3.10 Å.", "The formation energy is relative to solid Hg, graphite, O₂ molecules, N₂ molecules and H₂ molecules.", "No moments survive from a start with parallel spins.", "The band gap is indirect, from Γ to the zone-boundary point k = (0.5, 0.5, 0.5). The least direct gap lies at the zone-boundary point k = (0.5, 0.5, 0.5). Here k is in the reciprocal axes of the conventional cell."]}, "run_times": {"relaxation_and_ground_state": ["The learned potential PET-MAD, first guess at the structure, which DFT may not use (78 atoms): 80 s on 4 vCPUs (AMD EPYC).", "r²SCAN+rVV10 single point, 3 runs (78 atoms, 12 k-points): from 16 s to 23 s (spin-polarised) on 16 vCPUs (Intel Xeon), summing to 61 s.", "r²SCAN+rVV10 relaxation, 5 runs (78 atoms): from 27 s (12 k-points, 2 steps) to 64 s (60 k-points, 2 steps) on 16 vCPUs, summing to 3.7 min.", "r²SCAN+rVV10 single point with band energies, 2 runs (78 atoms, 12 k-points): 13 s (bands at 14 k-points) and 43 s (bands at 69 k-points) on 16 vCPUs (Intel Xeon).", "r²SCAN+rVV10+SOC single point with band energies (78 atoms, 12 k-points, bands at 12 k-points): 57 s on 16 vCPUs (Intel Xeon).", "Together these used 1.9 vCPU-hours."]}}